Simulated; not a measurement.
{"formula": "C18H14N2", "space_group": "C2/c", "property": "electric field gradients and quadrupole couplings", "method": {"name": "r²SCAN+rVV10", "program": "dft", "known_error": "In our tests on 74 crystals, 83 quadrupole couplings of various elements lay typically 10% from the measured ones, and within 25% four times in five, though small ones can be far off."}, "notes": ["The gradients are for atoms at rest. Vzz is the tensor's principal value of largest size. A coupling is the size of eQVzz/h, for the isotope's tabulated quadrupole moment Q (Stone, IAEA, INDC(NDS)-0833, 2021). A site's number counts its element's sites in the structure's order.", "Our tests had no ²H, and no ¹⁴N in a molecule. Where water or a CH₃, NH₃ or NH₄ group turns, a measured coupling is an average, and can be far smaller."], "caution": "Some of these results are doubtful; see the notes after them.", "values": {"sites": {"C1": {"Vzz_1e21_V_per_m2": 3.57, "asymmetry": 0.39}, "C2": {"Vzz_1e21_V_per_m2": 3.25, "asymmetry": 0.31}, "C3": {"Vzz_1e21_V_per_m2": 2.82, "asymmetry": 0.48}, "C4": {"Vzz_1e21_V_per_m2": -2.51, "asymmetry": 0.89}, "C5": {"Vzz_1e21_V_per_m2": 2.86, "asymmetry": 0.18}, "C6": {"Vzz_1e21_V_per_m2": 2.5, "asymmetry": 0.26}, "C7": {"Vzz_1e21_V_per_m2": 3.09, "asymmetry": 0.1}, "C8": {"Vzz_1e21_V_per_m2": 3.07, "asymmetry": 0.08}, "C9": {"Vzz_1e21_V_per_m2": 2.72, "asymmetry": 0.16}, "H1": {"Vzz_1e21_V_per_m2": 2.73, "asymmetry": 0.05, "isotope": "2H", "quadrupole_coupling_size_MHz": 0.189, "highest_NQR_line_MHz": 0.144}, "H2": {"Vzz_1e21_V_per_m2": 2.87, "asymmetry": 0.06, "isotope": "2H", "quadrupole_coupling_size_MHz": 0.198, "highest_NQR_line_MHz": 0.152}, "H3": {"Vzz_1e21_V_per_m2": 2.82, "asymmetry": 0.06, "isotope": "2H", "quadrupole_coupling_size_MHz": 0.195, "highest_NQR_line_MHz": 0.149}, "H4": {"Vzz_1e21_V_per_m2": 2.86, "asymmetry": 0.07, "isotope": "2H", "quadrupole_coupling_size_MHz": 0.197, "highest_NQR_line_MHz": 0.151}, "H5": {"Vzz_1e21_V_per_m2": 2.85, "asymmetry": 0.06, "isotope": "2H", "quadrupole_coupling_size_MHz": 0.197, "highest_NQR_line_MHz": 0.151}, "H6": {"Vzz_1e21_V_per_m2": 2.91, "asymmetry": 0.05, "isotope": "2H", "quadrupole_coupling_size_MHz": 0.201, "highest_NQR_line_MHz": 0.153}, "H7": {"Vzz_1e21_V_per_m2": 2.87, "asymmetry": 0.06, "isotope": "2H", "quadrupole_coupling_size_MHz": 0.199, "highest_NQR_line_MHz": 0.152}, "N": {"Vzz_1e21_V_per_m2": -8.91, "asymmetry": 0.18, "Vzz_axis": "at 58° to its shortest bond (to C)", "isotope": "14N", "quadrupole_coupling_size_MHz": 4.4, "highest_NQR_line_MHz": 3.51}}}, "structure": {"cell": {"a": 26.872, "b": 6.681, "c": 7.18, "beta": 89.63}, "sites": [["C", "8f", 0.013, 0.2023, 0.0212], ["C", "8f", 0.0357, 0.1489, 0.5491], ["C", "8f", 0.0468, 0.0626, 0.0688], ["C", "8f", 0.1141, 0.2669, 0.6472], ["C", "8f", 0.1309, 0.3789, 0.7996], ["C", "8f", 0.1483, 0.1469, 0.5488], ["C", "8f", 0.18, 0.3654, 0.857], ["C", "8f", 0.1975, 0.1383, 0.6049], ["C", "8f", 0.2137, 0.2456, 0.7593], ["H", "8f", 0.021, 0.3604, 0.0393], ["H", "8f", 0.0822, 0.1074, 0.1267], ["H", "8f", 0.1044, 0.4733, 0.8724], ["H", "8f", 0.1365, 0.0663, 0.4254], ["H", "8f", 0.1918, 0.4515, 0.977], ["H", "8f", 0.2236, 0.0488, 0.525], ["H", "8f", 0.2524, 0.2385, 0.8003], ["N", "8f", 0.0652, 0.2962, 0.5928]], "relaxed_in": "r²SCAN+rVV10", "starting_structure": "a measured one from the Crystallography Open Database"}, "ground_state": {"method": "r²SCAN+rVV10", "program": "dft", "energy_above_hull_meV_per_atom": 217, "magnetic_order": "none"}, "notes_on_the_results": {"notes": ["By Löwdin's projections, N's p orbital along the axis of Vzz holds 1.59 electrons, and the two across it 1.15 each on average. These counts move charge from anions to cations, so they compare only between sites with like neighbours, and to about 0.03 electron. In our tests such counts followed large changes of a gradient, but not always those of about 10%.", "Where the asymmetry is near 1, Vzz's sign and axis say little.", "The remaining notes are on the crystal's structure and ground state.", "Its volume ends 7% smaller than in the measured structure from which it began. The calculation leaves out thermal and zero-point expansion.", "In our tests on crystals of molecules, so narrow a gap in r²SCAN+rVV10 was typically 25 to 40% narrower than HSE06's, which may itself be too narrow."]}, "run_times": {"this_property": ["r²SCAN+rVV10 single point with electric field gradients (68 atoms, 72 k-points): 34 s on 16 vCPUs (Intel Xeon).", "r²SCAN+rVV10 single point (68 atoms, 72 k-points): 60 s on 16 vCPUs (Intel Xeon).", "Together these used 25 vCPU-minutes."]}}